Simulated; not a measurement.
{"property": "core-level binding energies and their shifts (XPS)", "surface": "fluorinated monoclinic HfO₂(001), with 7.6 bridging F per nm²", "species": "Ru(EtCp)2 (bis(ethylcyclopentadienyl)ruthenium), adsorbed whole. 1 of its C is bonded to 1 Hf of the surface.", "structure_from": "r²SCAN+rVV10 in our DFT code relaxed it, after a search with a learned potential. It's the lowest structure found in which the adsorbate stays whole, and its reactions, which may lead lower, weren't searched for. In that functional it lies at -1.03 eV from the clean slab and the free adsorbate.", "series": ["Core levels after adsorption of compounds of Ru on fluorinated monoclinic HfO₂(001), with 7.6 bridging F per nm², changing the ligands", "Core levels after adsorption of Ru(EtCp)2 on monoclinic HfO₂(001), changing how the surface is ended"], "slab": "The slab was cut from the bulk crystal, with 4 trilayers, of which the lowest is held. Water was split on it, at places that were sought with the learned potential PET-MAD and ranked in r²SCAN+rVV10, and each OH was then replaced by F. Its back has the same ending, which is held too. Here its cell has 16 F, 56 O, 32 Hf, Ru, 14 C and 18 H in all, on 1.06 nm², which makes 0.95 of the added species per nm². A form in which half of the F have changed places with O is lower by about 0.01 eV for each F. The clean face is metastable, as a rearranged form of a slab of 104 atoms lies about 0.2 eV lower in r²SCAN+rVV10.", "definition": "A binding energy is the energy that takes one electron out of that atom's core shell, with the other electrons relaxed and the nuclei held, as in the main line of an X-ray photoelectron spectrum (XPS). It counts from the clean face's vacuum level, with the substrate's own lines held where they are on the clean face, as spectra are aligned in practice. A measured spectrum counts from the sample's Fermi level, and so lies several eV lower, so it's the distances between the lines here, the substrate's included, that compare with one. A shift is this line less the other, so that a positive one is a higher binding energy. Its initial-state part is the change in the depth of the shell's Kohn–Sham level without a hole, and its final-state part is the rest, which is negative where the hole is better screened. Satellites, multiplets and vibrations are left out.", "method": "Plane-wave PAW DFT in VASP 6.6.1, in r²SCAN, HSE06 and PBEsol, all on that one structure, with a cutoff of 450 eV, real-space projectors, Gaussian smearing of 0.05 eV, the Γ point, and the Coulomb kernel cut off across the vacuum. The PAW files are F, O, Hf_sv_GW, Ru, C and H. Each energy is the difference of two self-consistent total energies, with and without the hole (ΔSCF). The hole is spherical and has no spin, and the rest of the core is frozen. The runs have no spin. The electron leaves the slab. Our own classical correction turns the thin slab, with a hole in every cell, into a thick solid with one hole. It treats the hole as a charge in a layered dielectric (after Komsa and Pasquarello, Phys. Rev. Lett. 110, 095505, 2013), whose permittivity is the slab's own answer to a field in r²SCAN. With a hole the bands' fillings are held, with few or no empty bands, so VASP's warnings of too few bands and of their order are expected. The energy is minimised until a step gains under 3 meV, or for at most 16 steps (twice, if those still gain over 30), in PBEsol from the ground state's orbitals, and then in each other functional from the last one's. That aims at the state which grows out of the ground state, though where the hole pulls an empty level down, electrons can drift into it. Charges are Bader's, from critic2, and count the hole's own. They're only a rough guide to a shift, since a hole makes its atom's basin swell, and the border between two atoms of one element moves easily. So a species' gain of Bader electrons overstates what the hole draws from the slab, most of all where its atom is bonded to the surface. A bond here is a distance within about 0.4 Å of the sum of two covalent radii.", "scale": "The calculation gives only differences, so each functional is made to match one measured line of each element, which no shift depends on: Ru 3d5/2 at 280 eV from the Fermi level in ruthenium (as given by the X-Ray Data Booklet), with HSE06 made to match r²SCAN on RuCp2 gas instead; C 1s at 290.84 eV in CH4 gas (as given by Wang and Chong, 2025); Hf 4f7/2 at 14.2 eV from the Fermi level in hafnium (as given by the X-Ray Data Booklet), with HSE06 made to match r²SCAN on HfCl4 gas instead; O 1s at 539.9 eV in H2O gas (as given by Ozaki et al., 2016). ", "known_errors": "Our lab check was on OH, water and small molecules on oxides, half of them on TiO₂. r²SCAN missed 14 measured shifts between two lines of one element in one sample by 0.30 eV on average, or 11% of their mean size (HSE06 by 0.31 eV and PBEsol by 0.29 eV), and by 1.1 at most, and had the right sign in 14 of the 14 of 0.2 eV or more. It missed 4 distances between lines of unlike elements by 0.34 eV on average, or 0.16% (HSE06 by 0.26 eV and PBEsol by 0.53 eV), and by 0.5 at most. That met our own marks. It had no case like this one, with such a species on this sort of substrate, so these values' errors may be larger. A transition metal's own line in a compound is less sure: r²SCAN missed 6 measured shifts of Ti, Cr, Fe and Co between gases by 0.45 eV on average, or 18% (HSE06 by 0.30 eV). The scale of Ru and Hf is set in a metallic crystal, and carries over to other materials less well. On such scales r²SCAN's binding energies of gases were off from measurements by -0.1 to +0.1 eV for Sn, -1.2 to -0.3 eV for Ti, -1.1 to -0.3 eV for Cr, +0.3 to +0.4 eV for Fe and +0.2 to +0.9 eV for Co (at most 0.3%), and no other element was tested. A distance between such a line and another element's has that error too, and shifts between like compounds should be surer. On the molecules by which we chose the PAW files, r²SCAN's shifts differed on average from those of all-electron PySCF, whose whole core relaxes, by 0.34 eV for Ru (5%; 3 molecules; 0.07 eV in the final-state part alone), 0.05 eV for C (1%; 10 molecules; 0.03 eV in the final-state part alone), 0.04 eV for Hf (2%; 3 molecules; 0.25 eV in the final-state part alone) and 0.03 eV for O (2%; 8 molecules; 0.05 eV in the final-state part alone). In tests on a few insulators and semiconductors, a line moved by 0.03 eV on average and 0.16 at most with the holes twice as far apart, at the same coverage (21 holes, in PBEsol); by 0.03 eV on average and 0.10 at most with a thicker slab (9 holes, in PBEsol); by 0.01 eV on average and 0.08 at most with a finer k-mesh (15 holes, in PBEsol); by 0.03 eV on average and 0.13 at most with a cutoff of 600 eV and exact projectors (9 holes, in r²SCAN). Between our thin slabs of one compound, the distance of the substrate's own lines from each other varies by up to about 0.4 eV (0.7 in SrTiO₃). No shift of a surface species from a free molecule was checked against measurements, and such a one also has the error of the face's vacuum level. The lines are for this coverage, and include the field of the species in the other cells. In three PBEsol tests outside metals, a quarter of the coverage moved a line by 0.14 to 0.37 eV, or 14 to 27% of the species' change to the vacuum level. A line also depends on its structure: bonds 0.02 Å shorter moved one molecule's Hf 4f by 0.22 eV.", "substrate": {"about": "Its own lines are of a hole on one atom near the clean slab's middle, which is only 5 Å under its outermost atoms, moved by their initial-state shifts to the mean of that element's atoms there.", "binding_energy_eV": {"Hf 4f7/2": {"r²SCAN": 22.56, "HSE06": 22.59, "PBEsol": 22.15}, "O 1s": {"r²SCAN": 536.44, "HSE06": 536.48, "PBEsol": 536.52}}, "standard_deviation_of_those_atoms'_levels_in_r²SCAN_eV": {"Hf": 0.04, "O": 0.17}, "electronic_permittivity_in_the_slab's_middle_in_r²SCAN": 4.3, "change_of_the_vacuum_level_from_the_clean_face's_in_r²SCAN_eV": -0.68}, "lines": [{"line": "Ru 3d5/2", "atom": "Ru1", "which_is": "Ru in Ru(EtCp)2, bonded to 10 C", "atoms_like_it_with_itself": 1, "bond_lengths_ang": {"C": "2.16 to 2.20"}, "height_over_the_clean_face's_outermost_heavy_atom_ang": 3.6, "binding_energy_eV": {"r²SCAN": 285.54, "HSE06": 285.55, "PBEsol": 285.41}, "shifts": [{"from": "free Ru(EtCp)2's Ru bonded to 10 C", "eV": {"r²SCAN": 0.05, "HSE06": 0.07, "PBEsol": -0.01}, "initial-state_part_in_r²SCAN_eV": 0.92, "final-state_part_in_r²SCAN_eV": -0.87}], "in_r²SCAN": {"bader_charge_without_and_with_the_hole_e": [0.6, 0.38], "species'_gain_of_bader_electrons_with_the_hole": 0.08, "correction_for_the_hole's_images_already_included_eV": 3.77}}, {"line": "C 1s", "atom": "C2", "which_is": "C in Ru(EtCp)2, bonded to H, 2 C and Ru, and to Hf of the surface", "atoms_like_it_with_itself": 1, "bond_lengths_ang": {"H": [1.08], "C": [1.44, 1.45], "Ru": [2.18], "surface Hf": [2.83]}, "height_over_the_clean_face's_outermost_heavy_atom_ang": 1.4, "binding_energy_eV": {"r²SCAN": 289.76, "HSE06": 289.86, "PBEsol": 289.84}, "shifts": [{"from": "free Ru(EtCp)2's C bonded to H, 2 C and Ru (the one at 289.87 eV in r²SCAN, 1.43, 1.43 and 2.18 Å from its heavy neighbours)", "eV": {"r²SCAN": -0.12, "HSE06": -0.09, "PBEsol": -0.16}, "initial-state_part_in_r²SCAN_eV": 0.92, "final-state_part_in_r²SCAN_eV": -1.04}], "in_r²SCAN": {"bader_charge_without_and_with_the_hole_e": [-0.32, -1.29], "species'_gain_of_bader_electrons_with_the_hole": 0.1, "correction_for_the_hole's_images_already_included_eV": 3.67}}, {"line": "C 1s", "atom": "C3", "which_is": "C in Ru(EtCp)2, bonded to H, 2 C and Ru", "atoms_like_it_with_itself": 7, "bond_lengths_ang": {"H": [1.08], "C": [1.43, 1.43], "Ru": [2.18]}, "height_over_the_clean_face's_outermost_heavy_atom_ang": 5.1, "binding_energy_eV": {"r²SCAN": 289.93, "HSE06": 290.03, "PBEsol": 290.0}, "shifts": [{"from": "free Ru(EtCp)2's C bonded to H, 2 C and Ru (the one at 289.86 eV in r²SCAN, 1.43, 1.43 and 2.18 Å from its heavy neighbours)", "eV": {"r²SCAN": 0.07, "HSE06": 0.09, "PBEsol": 0.01}, "initial-state_part_in_r²SCAN_eV": 0.85, "final-state_part_in_r²SCAN_eV": -0.78}], "in_r²SCAN": {"bader_charge_without_and_with_the_hole_e": [-0.04, -1.24], "species'_gain_of_bader_electrons_with_the_hole": 0.07, "range_of_the_like_atoms'_initial-state_shifts_from_this_one_eV": [-0.06, 0.18], "correction_for_the_hole's_images_already_included_eV": 3.83}}, {"line": "C 1s", "atom": "C4", "which_is": "C in Ru(EtCp)2, bonded to 3 C and Ru", "atoms_like_it_with_itself": 2, "bond_lengths_ang": {"C": [1.43, 1.43, 1.5], "Ru": [2.19]}, "height_over_the_clean_face's_outermost_heavy_atom_ang": 4.5, "binding_energy_eV": {"r²SCAN": 290.01, "HSE06": 290.12, "PBEsol": 290.12}, "shifts": [{"from": "free Ru(EtCp)2's C bonded to 3 C and Ru", "eV": {"r²SCAN": 0.05, "HSE06": 0.06, "PBEsol": -0.01}, "initial-state_part_in_r²SCAN_eV": 0.84, "final-state_part_in_r²SCAN_eV": -0.79}], "in_r²SCAN": {"bader_charge_without_and_with_the_hole_e": [-0.06, -1.19], "species'_gain_of_bader_electrons_with_the_hole": 0.07, "correction_for_the_hole's_images_already_included_eV": 3.8}}, {"line": "C 1s", "atom": "C5", "which_is": "C in Ru(EtCp)2, bonded to 3 H and C", "atoms_like_it_with_itself": 2, "bond_lengths_ang": {"H": [1.09, 1.09, 1.09], "C": [1.52]}, "height_over_the_clean_face's_outermost_heavy_atom_ang": 2.8, "binding_energy_eV": {"r²SCAN": 289.9, "HSE06": 289.93, "PBEsol": 289.87}, "shifts": [{"from": "free Ru(EtCp)2's C bonded to 3 H and C", "eV": {"r²SCAN": -0.37, "HSE06": -0.36, "PBEsol": -0.42}, "initial-state_part_in_r²SCAN_eV": 0.53, "final-state_part_in_r²SCAN_eV": -0.9}], "in_r²SCAN": {"bader_charge_without_and_with_the_hole_e": [0.08, -1.07], "species'_gain_of_bader_electrons_with_the_hole": 0.06, "range_of_the_like_atoms'_initial-state_shifts_from_this_one_eV": [0.0, 0.18], "correction_for_the_hole's_images_already_included_eV": 3.71}}, {"line": "C 1s", "atom": "C6", "which_is": "C in Ru(EtCp)2, bonded to 2 H and 2 C", "atoms_like_it_with_itself": 2, "bond_lengths_ang": {"H": [1.09, 1.1], "C": [1.49, 1.52]}, "height_over_the_clean_face's_outermost_heavy_atom_ang": 3.1, "binding_energy_eV": {"r²SCAN": 290.31, "HSE06": 290.36, "PBEsol": 290.29}, "shifts": [{"from": "free Ru(EtCp)2's C bonded to 2 H and 2 C", "eV": {"r²SCAN": -0.12, "HSE06": -0.11, "PBEsol": -0.18}, "initial-state_part_in_r²SCAN_eV": 0.67, "final-state_part_in_r²SCAN_eV": -0.79}], "in_r²SCAN": {"bader_charge_without_and_with_the_hole_e": [0.09, -1.07], "species'_gain_of_bader_electrons_with_the_hole": 0.06, "correction_for_the_hole's_images_already_included_eV": 3.76}}, {"line": "Hf 4f7/2", "atom": "Hf7", "which_is": "surface Hf bonded to 4 O and 2 F, and to C of the species", "atoms_like_it_with_itself": 1, "bond_lengths_ang": {"O": [1.93, 2.04, 2.15, 2.23], "F": [2.1, 2.15], "species C": [2.83]}, "height_over_the_clean_face's_outermost_heavy_atom_ang": -1.0, "doubt": "Its energy was slow to settle, probably as electrons drifted into a level that the hole pulls down. So every functional's value may include some or all of that transfer, and a measured line may be split, or lie higher. ", "binding_energy_eV": {"r²SCAN": 22.55, "HSE06": 22.66, "PBEsol": 22.16}, "shifts": [{"from": "the substrate's own line", "eV": {"r²SCAN": -0.01, "HSE06": 0.07, "PBEsol": 0.02}, "initial-state_part_in_r²SCAN_eV": -0.03, "final-state_part_in_r²SCAN_eV": 0.02}], "in_r²SCAN": {"bader_charge_without_and_with_the_hole_e": [2.64, 2.73], "correction_for_the_hole's_images_already_included_eV": 3.42}}], "agreement_of_the_functionals": {"shifts_whose_sign_they_agree_on": 2, "shifts_whose_sign_they_disagree_on": 0, "other_shifts_within_0.1_eV_of_zero_in_one_or_more": 5, "their_mean_span": "0.07 eV, or 64% of the shifts' mean size"}, "clean_face's_top_atoms'_binding_energies_in_r²SCAN_eV": ["Hf bonded to 4 O and 2 F, 1.1 Å deep: 22.73", "Hf bonded to 5 O and 2 F, 1.4 Å deep: 22.87"], "structure": {"about": "In Å, with z along the outward normal. The atoms with lines are numbered, and the rest of the species and the slab's nearest atoms follow.", "cell_ang": [[10.179, 0.0, 0.0], [0.0, 10.368, 0.0], [0.0, 0.0, 27.0]], "atoms": ["Ru1 0.00 0.00 0.00", "C2 -0.19 -0.25 -2.16", "C3 0.90 -1.30 1.50", "C4 1.82 0.77 0.95", "C5 3.58 1.42 -0.76", "C6 -2.42 2.26 -0.44", "Hf7 -1.53 -0.78 -4.59", "C 1.94 -0.65 0.76", "C 2.76 1.83 0.46", "C 0.69 0.98 1.81", "C 0.13 -0.29 2.15", "H 2.68 -1.14 0.15", "H 2.18 2.73 0.23", "H 3.43 2.10 1.28", "H 4.23 0.58 -0.53", "H 4.21 2.24 -1.09", "H 2.93 1.13 -1.59", "H 0.34 1.94 2.15", "H -0.73 -0.46 2.78", "H 0.73 -2.36 1.55", "C -2.03 -0.31 -0.76", "C -1.68 1.06 -0.95", "C -3.08 2.06 0.92", "C -0.53 1.10 -1.79", "C -1.11 -1.13 -1.48", "H -2.86 -0.67 -0.17", "H -1.74 3.11 -0.41", "H -3.19 2.52 -1.18", "H -2.33 1.79 1.67", "H -3.82 1.26 0.89", "H -3.58 2.97 1.24", "H -0.02 2.00 -2.11", "H 0.71 -0.55 -2.67", "H -1.12 -2.20 -1.53", "O -2.88 0.35 -3.79", "O -0.19 0.59 -5.31", "F -2.59 -2.28 -3.56", "O -2.07 -2.30 -6.01", "F 0.08 -2.15 -4.25", "O 2.36 0.38 -3.81", "O -2.53 0.23 -6.32", "F 0.13 3.16 -4.23", "F -2.50 2.91 -3.60", "F 2.53 -2.23 -3.60", "F 2.55 2.93 -3.59", "Hf -3.60 1.71 -4.98", "Hf 1.50 1.70 -4.98", "F -4.98 3.15 -4.20", "Hf -3.58 -3.48 -4.97", "Hf -0.96 1.32 -7.24", "Hf -3.18 -1.30 -7.67", "Hf 3.56 -0.81 -4.74"]}, "run_times": ["the ground state of a slab in VASP, in PBEsol and then r²SCAN and then HSE06, with its answer to a field (137 atoms): 2,621 s on 16 vCPUs (Intel Xeon).", "a core hole of a slab in VASP, in PBEsol and then r²SCAN and then HSE06, 7 runs (137 atoms): 1,561 to 1,971 s each on 16 vCPUs (AMD EPYC, Intel Xeon)."]}